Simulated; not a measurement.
{"formula": "InGa2AlO6", "space_group": "C2/c", "property": "phonon spectrum", "method": {"name": "harmonic phonons by finite displacements in r²SCAN", "program": "The DFT code for the forces and phonopy 4.13 for the interpolation, with our own scripts for the force constants and sums", "known_error": "In our tests of r²SCAN on insulators without moments, the highest optical frequency at Γ, without any longitudinal shift, was typically 1.3% from the measured one (91 crystals) and the entropy at 298 K 1.2% (62), with nine in ten within about 6 and 4%, but one soft polar mode was 30% too low."}, "notes": ["The force constants are from frozen waves at 9 distinct wavevectors, on a superlattice that is at least 13 Å across.", "The LO–TO splitting is from Born charges and ε∞ found by perturbation theory with r²SCAN.", "The optical frequencies at Γ are without the shift of the longitudinal modes.", "The sums over the modes are given whether or not the crystal survives to each temperature, and leave out anharmonicity and thermal expansion.", "An instability between the calculated wavevectors could be missed, as could a weak one to a uniform strain.", "The Debye temperature is that of a Debye spectrum with the same mean frequency, and can lie far from the usual one, which rests on the sound waves.", "The dispersion's lines are in the reciprocal axes of the conventional cell, and run from Γ up to the wave that doubles the primitive cell. A point with * is interpolated, which is least sure for the lowest branches, and can make a real mode imaginary. At ζ = 0 the longitudinal modes have their shift for that direction.", "Wavevectors q are in the reciprocal axes of the conventional cell.", "The remaining notes are on the crystal's structure and ground state.", "The gap in r²SCAN is typically 20 to 30% too narrow, by our tests."], "values": {"has_imaginary_modes": false, "highest_frequency_cm-1": 817, "optical_frequencies_at_gamma_cm-1": [81, 123, 136, 138, 149, 152, 172, 177, 190, 202, 210, 218, 240, 244, 244, 252, 263, 284, 304, 305, 325, 327, 330, 330, 347, 369, 377, 391, 394, 407, 412, 415, 452, 455, 455, 461, 473, 528, 529, 532, 551, 558, 591, 601, 617, 621, 622, 633, 651, 651, 658, 673, 685, 741, 743, 753, 764], "highest_longitudinal_frequency_at_gamma_cm-1": 817, "frequencies_at_zone_boundary_cm-1": {"q = (1/2, 1/2, 0)": [74, 87, 92, 94, 118, 139, 150, 156, 158, 169, 184, 185, 192, 205, 218, 226, 229, 244, 253, 259, 282, 303, 310, 318, 321, 335, 337, 361, 367, 378, 401, 408, 412, 414, 432, 442, 445, 469, 473, 485, 532, 537, 540, 542, 578, 597, 609, 612, 625, 630, 645, 657, 659, 670, 678, 700, 743, 753, 756, 791], "q = (1, 0, 0)": [80, 90, 98, 100, 134, 134, 136, 148, 161, 167, 181, 188, 190, 201, 218, 221, 239, 250, 258, 262, 280, 294, 303, 325, 328, 341, 344, 349, 357, 375, 386, 401, 411, 415, 428, 450, 459, 468, 468, 469, 532, 538, 546, 553, 563, 592, 604, 616, 619, 632, 637, 645, 663, 681, 699, 708, 736, 745, 759, 792], "q = (0, 0, 1/2)": [87, 87, 116, 116, 131, 131, 150, 150, 163, 163, 181, 181, 199, 199, 214, 214, 237, 237, 250, 250, 269, 269, 326, 326, 334, 334, 346, 346, 366, 366, 404, 404, 412, 412, 423, 423, 452, 452, 486, 486, 511, 511, 561, 561, 592, 592, 607, 607, 627, 627, 651, 651, 676, 676, 701, 701, 749, 749, 766, 766], "q = (1/2, 1/2, 1/2)": [88, 93, 118, 131, 140, 145, 150, 154, 162, 171, 173, 175, 204, 207, 208, 218, 222, 236, 250, 251, 267, 281, 317, 328, 330, 342, 342, 354, 365, 365, 385, 398, 399, 419, 424, 438, 450, 474, 475, 497, 499, 504, 548, 569, 593, 604, 612, 613, 617, 627, 642, 646, 678, 686, 693, 710, 738, 751, 761, 766], "q = (1, 0, 1/2)": [103, 103, 114, 114, 137, 137, 162, 162, 171, 171, 181, 181, 191, 191, 209, 209, 223, 223, 258, 258, 273, 273, 338, 338, 342, 342, 353, 353, 362, 362, 377, 377, 405, 405, 414, 414, 472, 472, 478, 478, 506, 506, 568, 568, 592, 592, 610, 610, 631, 631, 638, 638, 686, 686, 696, 696, 746, 746, 763, 763]}, "dispersion_cm-1": {"(ζ, 0, 0)": {"ζ = 0": [0, 0, 0, 81, 136, 136, 138, 151, 152, 172, 177, 189, 202, 211, 218, 244, 244, 252, 263, 281, 284, 304, 313, 325, 327, 330, 330, 351, 369, 381, 391, 394, 407, 414, 415, 455, 455, 460, 461, 473, 529, 532, 547, 551, 579, 591, 617, 621, 622, 633, 651, 651, 658, 673, 685, 713, 741, 743, 764, 780], "ζ = 1/2*": [53, 61, 89, 100, 136, 138, 142, 147, 156, 163, 176, 190, 190, 211, 213, 227, 242, 250, 264, 275, 280, 299, 310, 323, 326, 334, 339, 353, 361, 377, 388, 403, 412, 416, 420, 443, 444, 467, 475, 477, 531, 534, 543, 549, 575, 592, 610, 618, 620, 632, 642, 655, 664, 668, 694, 710, 738, 746, 760, 787], "ζ = 1": [80, 90, 98, 100, 134, 134, 136, 148, 161, 167, 181, 188, 190, 201, 218, 221, 239, 250, 258, 262, 280, 294, 303, 325, 328, 341, 344, 349, 357, 375, 386, 401, 411, 415, 428, 450, 459, 468, 468, 469, 532, 538, 546, 553, 563, 592, 604, 616, 619, 632, 637, 645, 663, 681, 699, 708, 736, 745, 759, 792]}, "(0, ζ, 0)": {"ζ = 0": [0, 0, 0, 81, 123, 136, 138, 149, 152, 173, 177, 189, 202, 210, 218, 240, 244, 244, 252, 264, 290, 304, 305, 327, 328, 330, 330, 347, 377, 387, 391, 407, 412, 415, 432, 452, 455, 461, 473, 524, 528, 529, 532, 558, 579, 591, 601, 617, 622, 633, 640, 651, 651, 664, 673, 694, 743, 753, 764, 795], "ζ = 1/2*": [53, 79, 92, 111, 120, 131, 134, 139, 164, 172, 176, 193, 199, 204, 222, 227, 234, 238, 260, 263, 278, 300, 309, 312, 329, 333, 340, 353, 365, 377, 397, 405, 408, 426, 438, 447, 456, 457, 467, 504, 530, 534, 538, 554, 572, 596, 598, 618, 626, 627, 636, 650, 658, 676, 682, 697, 742, 753, 757, 795], "ζ = 1": [80, 90, 98, 100, 134, 134, 136, 148, 161, 167, 181, 188, 190, 201, 218, 221, 239, 250, 258, 262, 280, 294, 303, 325, 328, 341, 344, 349, 357, 375, 386, 401, 411, 415, 428, 450, 459, 468, 468, 469, 532, 538, 546, 553, 563, 592, 604, 616, 619, 632, 637, 645, 663, 681, 699, 708, 736, 745, 759, 792]}, "(0, 0, ζ)": {"ζ = 0": [0, 0, 0, 81, 123, 136, 138, 149, 152, 172, 177, 189, 202, 214, 218, 240, 244, 244, 252, 263, 284, 304, 306, 325, 327, 330, 330, 349, 369, 391, 394, 407, 408, 415, 425, 454, 455, 455, 461, 473, 529, 532, 543, 551, 564, 591, 617, 621, 622, 633, 651, 651, 658, 673, 685, 707, 741, 743, 764, 807], "ζ = 1/4": [58, 66, 87, 118, 126, 131, 135, 141, 160, 163, 180, 186, 189, 209, 222, 225, 236, 239, 242, 270, 274, 281, 324, 325, 333, 335, 345, 346, 357, 394, 398, 401, 403, 412, 424, 437, 448, 456, 469, 488, 515, 522, 550, 561, 572, 604, 611, 616, 620, 633, 647, 651, 660, 680, 696, 705, 735, 751, 759, 795], "ζ = 1/2": [87, 87, 116, 116, 131, 131, 150, 150, 163, 163, 181, 181, 199, 199, 214, 214, 237, 237, 250, 250, 269, 269, 326, 326, 334, 334, 346, 346, 366, 366, 404, 404, 412, 412, 423, 423, 452, 452, 486, 486, 511, 511, 561, 561, 592, 592, 607, 607, 627, 627, 651, 651, 676, 676, 701, 701, 749, 749, 766, 766]}}, "density_of_states": {"bin_width_cm-1": 50, "percent_of_modes": [0, 4, 7, 10, 9, 5, 9, 7, 8, 6, 4, 5, 10, 6, 4, 4, 0]}, "mean_frequency_cm-1": 400, "mean_frequency_by_element_cm-1": {"In": 183, "Ga": 253, "Al": 386, "O": 487}, "debye_temperature_of_the_mean_frequency_K": 766, "widest_gap_cm-1": 18, "branch_groups": [{"branches": 56, "range_cm-1": [0, 714], "kinetic_energy_percent": {"O": 58, "Ga": 21, "In": 11, "Al": 10}}, {"branches": 4, "range_cm-1": [732, 817], "kinetic_energy_percent": {"O": 90}}], "zero_point_energy_meV_per_atom": 74.3, "vibrational_free_energy_meV_per_atom": {"50 K": 74, "100 K": 73, "200 K": 66, "298 K": 52, "600 K": -24, "1000 K": -181}, "vibrational_entropy_J_per_K_mol_atoms": {"50 K": 0.8, "100 K": 3.5, "200 K": 10.3, "298 K": 16.7, "600 K": 31.2, "1000 K": 43.2}, "isochoric_heat_capacity_J_per_K_mol_atoms": {"50 K": 2.0, "100 K": 6.4, "200 K": 13.7, "298 K": 18.1, "600 K": 22.8, "1000 K": 24.1}, "isochoric_specific_heat_at_298_K_J_per_g_K": 0.479, "mean_on_site_force_constant_N_per_m": {"In": 314, "Ga": 360, "Al": 271, "O": 254}, "rms_displacement_along_one_axis_at_298_K_Å": {"In": 0.065, "Ga": 0.063, "Al": 0.065, "O": 0.073}, "rms_displacement_along_one_axis_at_0_K_Å": {"In": 0.033, "Ga": 0.036, "Al": 0.044, "O": 0.052}, "rms_displacement_by_axis_at_298_K_Å": {"In": {"a": 0.08, "b": 0.057, "c": 0.055}, "Ga": {"a": 0.064, "b": 0.066, "c": 0.061}, "Al": {"a": 0.071, "b": 0.067, "c": 0.058}, "O": {"a": 0.077, "b": 0.074, "c": 0.067}}}, "structure": {"cell": {"a": 9.428, "b": 8.991, "c": 5.25, "beta": 98.16}, "sites": [["In", "4e", 0, 0.0942, 0.25], ["Ga", "8f", 0.1839, 0.4078, 0.2956], ["Al", "4e", 0, 0.7224, 0.25], ["O", "8f", 0.1054, 0.2638, 0.0769], ["O", "8f", 0.1162, 0.102, 0.6391], ["O", "8f", 0.1315, 0.4135, 0.6269]], "relaxed_in": "r²SCAN", "starting_structure": "a calculated one from the Alexandria database"}, "ground_state": {"method": "r²SCAN", "program": "dft", "energy_above_hull_meV_per_atom": 38, "magnetic_order": "none"}, "notes_on_the_results": {"notes": ["The zone's boundary is listed only where a wave doubles the cell. The softest mode there has 52% of its kinetic energy on In, 31% on Ga and 14% on O. In moves furthest."]}, "run_times": {"this_property": ["r²SCAN single point, 35 runs (20 atoms, 64 k-points): 15 to 31 s each on 4 vCPUs (AMD EPYC), summing to 14 min.", "r²SCAN single point, 47 runs (40 atoms, 32 k-points): 15 to 28 s each on 16 vCPUs (AMD EPYC), summing to 16 min.", "r²SCAN single point, 120 runs: from 10 s (40 atoms, 32 k-points) to 80 s (80 atoms, 16 k-points) on 16 vCPUs, summing to 52 min.", "r²SCAN DFPT permittivity and Born charges with their ground state (20 atoms, 64 k-points, further k-points of its own for the field's response): 20 s on 16 vCPUs (AMD EPYC).", "phonopy, phonon spectrum and thermal properties from given force constants (20 atoms): 6 s on 4 vCPUs (AMD EPYC).", "phonopy, phonon density of states from given force constants (20 atoms): 3 s on 4 vCPUs (AMD EPYC).", "phonopy, phonon dispersion from given force constants (20 atoms): 2 s on 4 vCPUs (AMD EPYC).", "Together these used 19 vCPU-hours."]}}